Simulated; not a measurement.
{"formula": "Ta3N5", "space_group": "Cmcm", "property": "the optical frequencies, with the atoms that move in each", "method": {"name": "lattice dynamics at Γ, starting from the crystal as relaxed in r²SCANh", "program": "our DFT code", "run_in": "r²SCANh", "as_run": ["Our DFT code calculated the vibrations at Γ by perturbation theory in r²SCANh, for the relaxed crystal. The force constants come from a coarser k-mesh than usual, and are corrected by the change that r²SCAN shows between the two."], "in_general": "The harmonic frequencies at the zone centre of the primitive cell are calculated in the ground state's own method and magnetic order, for a metal or an insulator. They leave out the longitudinal shift, anharmonicity and the rest of the zone, so they can't show that a crystal is stable. Against 15 or more crystals' measurements, r²SCAN's and HSE06's highest frequency was typically 2 or 3% off, more if soft. Our DFT code gives the force constants, or VASP the forces on displaced atoms, from which our own scripts take them. The scripts impose the crystal's symmetry and the acoustic sum rule, and find the modes."}, "notes": ["Our DFT code calculated the vibrations at Γ by perturbation theory in r²SCANh, for the relaxed crystal. The force constants come from a coarser k-mesh than usual, and are corrected by the change that r²SCAN shows between the two."], "structure": {"cell": {"a": 3.864, "b": 10.246, "c": 10.279}, "sites": [["Ta", "4c", 0, 0.1964, 0.25], ["Ta", "8f", 0, 0.1334, 0.56], ["N", "4c", 0, 0.763, 0.25], ["N", "8f", 0, 0.0469, 0.1185], ["N", "8f", 0, 0.3075, 0.0742]], "relaxed_in": "r²SCANh", "starting_structure": "a measured one from the Crystallography Open Database"}, "values": {"lowest_optical_vibration_at_Γ_in_cm⁻¹": 89, "highest_vibration_at_Γ_without_the_longitudinal_shift_in_cm⁻¹": 911}, "notes_on_the_results": {"notes": ["Optical vibrations at Γ in cm⁻¹, each with the element that has the largest share of its kinetic energy: 89 (93% Ta), 90 (96% Ta), 91 (93% Ta), 101 (99% Ta), 104 (97% Ta), 121 (99% Ta), 125 (99% Ta), 129 (98% Ta), 142 (99% Ta), 158 (94% Ta), 173 (91% Ta), 186 (97% Ta), 191 (100% N), 202 (94% Ta), 236 (97% Ta), 253 (96% N), 274 (96% Ta), 279 (86% N), 290 (95% N), 312 (94% N), 325 (95% N), 326 (92% N), 408 (95% N), 417 (96% N), 467 (94% N), 478 (95% N), 509 (98% N), 524 (98% N), 529 (97% N), 539 (100% N), 547 (98% N), 554 (97% N), 569 (97% N), 595 (98% N), 598 (99% N), 617 (99% N), 625 (100% N), 704 (99% N), 708 (96% N), 712 (99% N), 755 (99% N), 794 (99% N), 868 (98% N), 882 (99% N), 911 (100% N). In a polar crystal these are the transverse frequencies.", "Each element's frequency in cm⁻¹, if one of its atoms moved in every primitive cell, all in step, with the other atoms held, as a root mean square over sites and directions: Ta 176 and N 570. That leaves out the forces between an atom and its own copies, the nearest 3.9 Å away, so an atom that moved alone could be far faster. The root mean square of all the frequencies at Γ, with the three acoustic ones as zero, is 464 cm⁻¹."]}, "run_times": {"this_calculation": ["Our DFT code, r²SCANh DFPT Γ-point phonons with their ground state (16 atoms, 24 k-points): 8.0 min on 16 vCPUs (AMD EPYC).", "Our DFT code, r²SCAN DFPT Γ-point phonons with their ground state, 2 runs (16 atoms): 52 s (24 k-points) and 2.4 min (80 k-points) on 16 vCPUs (AMD EPYC).", "Together these used 3.0 vCPU-hours."]}}